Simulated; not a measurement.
{"formula": "C12H8Cl5NO", "space_group": "P-1", "property": "refractive index and optical absorption", "method": {"name": "r²SCAN+rVV10 by independent particles, moved to HSE06's gap, without excitons, local fields, phonons or spin–orbit coupling", "program": "dft", "known_error": "In our tests on three crystals of molecules or rare-gas atoms the refractive index was 6 to 9% too high, partly because their relaxed cells are denser than the measured ones."}, "notes": ["Local fields, which are strong in a molecule or a molecular ion, would lower the index most along its bonds, and can halve the birefringence, though they hardly changed a carbonate's.", "The onsets rest on HSE06's gap, which is too narrow in such crystals, and leave out excitons, which lower a real edge and so take back much of that error, or reverse it. In our two tests, that gap lay 0.3 and 0.4 eV above the measured edge of absorption.", "The remaining notes are on the crystal's structure and ground state.", "In a crystal of molecules, the gap in r²SCAN+rVV10 was typically 35 to 45% narrower than by G₀W₀ in our tests."], "values": {"refractive_index_at_long_wavelengths": 1.83, "electronic_permittivity": 3.33, "refractive_index_at_589_nm": 1.87, "refractive_index_at_589_nm_by_polarisation": {"at 17° from a": 1.67, "at 32° from b": 1.93, "at 48° from c": 2.01}, "birefringence_at_long_wavelengths": 0.302, "birefringence_at_589_nm": 0.341, "abbe_number": 22, "onset_of_direct_absorption_at_1_per_μm_eV": 4.31, "onset_above_band_gap_eV": 0.14, "onset_of_direct_absorption_at_10_per_μm_eV": 4.46, "direct_absorption_at_589_nm_per_μm": 0, "efficiency_of_an_ideal_solar_cell_0.5_μm_thick_by_direct_absorption_percent": 0.0}, "structure": {"cell": {"a": 6.791, "b": 9.251, "c": 11.612, "alpha": 99.45, "beta": 104.98, "gamma": 105.15}, "sites": [["C", "2i", 0.0611, 0.324, 0.0483], ["C", "2i", 0.0898, 0.9019, 0.164], ["C", "2i", 0.1139, 0.1286, 0.9193], ["C", "2i", 0.1429, 0.7003, 0.0297], ["C", "2i", 0.2133, 0.4165, 0.4773], ["C", "2i", 0.2199, 0.8168, 0.1379], ["C", "2i", 0.2597, 0.0394, 0.8959], ["C", "2i", 0.2598, 0.3747, 0.5891], ["C", "2i", 0.2588, 0.5731, 0.4778], ["C", "2i", 0.3511, 0.4888, 0.6997], ["C", "2i", 0.3519, 0.6861, 0.5886], ["C", "2i", 0.402, 0.6471, 0.7025], ["H", "2i", 0.1289, 0.4129, 0.134], ["H", "2i", 0.1451, 0.9917, 0.2485], ["H", "2i", 0.2066, 0.9239, 0.911], ["H", "2i", 0.2385, 0.6306, 0.0052], ["H", "2i", 0.2596, 0.0237, 0.8007], ["H", "2i", 0.3794, 0.8406, 0.2014], ["H", "2i", 0.3919, 0.2565, 0.1249], ["H", "2i", 0.4234, 0.0972, 0.9573], ["O", "2i", 0.4859, 0.7584, 0.8049], ["N", "2i", 0.1857, 0.24, 0.0242], ["Cl", "2i", 0.0977, 0.2773, 0.3408], ["Cl", "2i", 0.2012, 0.6273, 0.3417], ["Cl", "2i", 0.2005, 0.183, 0.59], ["Cl", "2i", 0.3936, 0.4374, 0.8378], ["Cl", "2i", 0.4089, 0.8783, 0.5895]], "relaxed_in": "r²SCAN+rVV10", "starting_structure": "a measured one from the Crystallography Open Database"}, "ground_state": {"method": "r²SCAN+rVV10", "program": "dft", "energy_above_hull_meV_per_atom": 266, "magnetic_order": "none"}, "notes_on_the_results": {"notes": ["Every transition is moved up by 0.86 eV, which makes the least direct gap 4.28 eV, as in HSE06. The band gap in HSE06 is 4.17 eV, and without phonons nothing is absorbed between the two.", "The transition across r²SCAN+rVV10's least direct gap, at Γ, is forbidden or nearly so: its Kane energy 2|p|²/m is under 0.01 eV. The first transition at that point whose mean Kane energy is 1 eV or more lies 0.84 eV higher.", "Some polarisation reaches 1 per μm at 4.29 eV, and at 4.64 eV all of them do, a spread of 0.35 eV. The first polarisation lies at 43° from b and the last at 7° from a, 86° apart.", "Up to 11 eV, the mean ε₂, smoothed by 0.1 eV, has 5 peaks, of which the lowest in energy and the most prominent are 2.4 at 4.7 eV, 4.7 at 5.1 eV, 2.3 at 6.4 eV and 1.7 at 7.3 eV."]}, "run_times": {"this_property": ["HSE06 single point with band energies (54 atoms, 12 k-points, bands at 7 k-points): 41 s on 32 vCPUs (Intel Xeon).", "r²SCAN+rVV10 single point with independent-particle optics (54 atoms, 24 k-points, 250 bands, k·p interpolation between the k-points): 39 s on 16 vCPUs (Intel Xeon).", "r²SCAN+rVV10 single point with independent-particle optics (54 atoms, 24 k-points, 1 k-point for the optics, 81 empty bands): 47 s on 16 vCPUs (Intel Xeon).", "Together these used 45 vCPU-minutes."]}}